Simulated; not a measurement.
{"formula": "KNa2O(OH)", "space_group": "I4mm", "property": "point defect", "of": {"defect": "interstitial O"}, "method": {"name": "HSE06 supercell at one k-point, with the atoms held where r²SCAN left them after a search in PBEsol, and corrected for its size", "program": "VASP 6.6.1, with our DFT code for the band gap and the permittivities, and pydefect 0.10.1 for the correction"}, "notes": ["Charges from +2 to −2 were calculated, in a supercell of 54 atoms whose images lie 9.8 Å apart. There, at one mean-value k-point, away from Γ, VASP relaxed 18 defect structures with PBEsol, and then, with r²SCAN, the best at each charge that the defect held. A relaxation stops, often at its first step in the second functional, once it is predicted to gain under 4 meV more in the first or 8 meV in the second, and that gain is counted. One that runs out of steps may have up to 50 meV left. The size correction (after Kumagai and Oba) uses a static permittivity of 8.2 to 14.2 by axis.", "Only its likeliest places were calculated, so a lower one may have been missed.", "The remaining notes are on the crystal's structure and ground state.", "The gap in r²SCAN is typically 20 to 30% too narrow, by our tests."], "caution": "Some of these results are doubtful; see the notes after them.", "structure": {"cell": {"a": 3.901, "c": 10.448}, "sites": [["K", "2a", 0, 0, 0], ["Na", "4b", 0, 0.5, 0.2416], ["O", "2a", 0, 0, 0.364], ["O", "2a", 0, 0, 0.6302], ["H", "2a", 0, 0, 0.4601]], "relaxed_in": "r²SCAN", "starting_structure": "a calculated one, made by putting other elements into a structure from the Materials Project or the Crystallography Open Database and relaxing it with the learned potential PET-OMat"}, "values": {"stable_charges": null, "transition_levels": null}, "ground_state": {"method": "r²SCAN", "program": "our DFT code", "energy_above_hull_meV_per_atom": 41, "magnetic_order": "none"}, "notes_on_the_results": {"notes": ["VASP then ran HSE06 on four of the defect's structures and on the perfect cell, with the atoms held. Those are the states that were stable in r²SCAN or might become so, and the hybrid hasn't tested any other charge. The valence-band top is the perfect cell's highest level, moved by r²SCAN's step from its k-point to the true top, and the gap of 3.8 eV is HSE06's by our DFT code.", "Its levels in HSE06 aren't settled, since not every run finished soundly.", "Counting from the valence-band top, the study from r²SCAN's energies, in the same gap, has (0/−2) at 2.65 eV.", "These further numbers aren't settled. By HSE06's own states, at 0, −1 and −2, the metastable (−1/−2) lies 1.87 eV below the conduction-band bottom, and (0/−2) lies 1.12 eV below the conduction-band bottom."], "on_the_method": {"known_error": "This sort of defect wasn't checked systematically, but donors' levels deeper than 0.1 eV were 0.3 eV from measured ones on average, and anion vacancies' 0.5 eV."}}, "run_times": {"this_property": ["Our DFT code, r²SCAN single point (6 atoms, 128 k-points): 5 s on 4 vCPUs (Intel Xeon).", "Our DFT code, HSE06 single point with band energies, 2 runs (6 atoms, 147 k-points): 2.6 min (bands at 2 k-points) and 2.7 min (bands at 1 k-point) on 16 vCPUs (Intel Xeon).", "Our DFT code, r²SCAN single point with band energies (6 atoms, 243 k-points, bands at 4 k-points): 5 s on 4 vCPUs (Intel Xeon).", "Our DFT code, r²SCAN DFPT Γ-point phonons, permittivity and Born charges with their ground state (6 atoms, 128 k-points, further k-points of its own for the field's response): 17 s on 4 vCPUs (Intel Xeon).", "pydefect, finite-size charge corrections, 28 runs: 2 to 4 s each on 4 vCPUs (AMD EPYC), summing to 78 s.", "Its runs, timed or not, include those on the perfect crystal, and the semilocal search for the defect's structures."]}}